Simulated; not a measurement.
{"formula": "Cu2GeS3", "space_group": "Cc", "property": "relaxed structure and ground state", "method": {"name": "HSEsol", "program": "dft", "in_general": "The crystal is relaxed with density functional theory in a plane-wave PAW code, using HSEsol, a hybrid of PBEsol with a quarter of exact exchange at short range, with spin. DFT starts from a learned potential's guess (PET-MAD or PET-OMat) where that lies near the starting structure, and from the starting structure too where the guess goes far. A few collinear magnetic orders are tried wherever a moment survives, and the relaxation keeps the starting symmetry unless such an order lowers it. All this is at 0 K, for perfectly ordered crystals, without zero-point energy, spin–orbit coupling, a Hubbard U or long-range dispersion forces. Here r²SCAN relaxes each crystal first and searches its magnetic orders. HSEsol then relaxes it again on a coarser k-mesh, and its energy is corrected to the usual mesh by the change that r²SCAN shows between the two. In HSE06, where we tested it, that leaves an error of about 2 meV per atom in an insulator, and up to 20 in a metal. Where both functionals give a crystal no moments and a gap of over 0.15 eV, and r²SCAN shows that the coarser mesh displaces its structure, that is corrected in the same way.", "caveats": ["HSEsol keeps HSE06's screening length, which HSE06's authors chose partly by its agreement with 13 solids' measured band gaps, and this crystal may have been among them."]}, "values": {"volume_Å3_per_atom": 17.96, "density_g_per_cm3": 4.56, "formation_energy_eV_per_atom": -0.46, "band_gap_eV": 1.39, "least_direct_gap_eV": 1.39, "magnetic_order": "none"}, "structure": {"cell": {"a": 6.385, "b": 11.179, "c": 6.378, "beta": 108.71}, "sites": [["Cu", "4a", 0, 0.0862, 0], ["Cu", "4a", 0.0058, 0.2528, 0.4998], ["Ge", "4a", 0.0233, 0.4134, 0.02], ["S", "4a", 0.3835, 0.08, 0.1377], ["S", "4a", 0.3826, 0.2445, 0.6247], ["S", "4a", 0.3832, 0.4158, 0.1222]], "relaxed_in": "HSEsol", "starting_structure": "a calculated one from the Materials Project", "before_relaxation": {"space_group": "Cc", "cell": {"a": 6.418, "b": 11.203, "c": 6.44, "beta": 109.07}, "sites": [["Cu", "4a", 0, 0.085, 0], ["Cu", "4a", 0.0053, 0.2519, 0.5002], ["Ge", "4a", 0.0206, 0.4126, 0.0192], ["S", "4a", 0.3801, 0.0823, 0.1335], ["S", "4a", 0.3818, 0.2471, 0.6272], ["S", "4a", 0.3846, 0.4156, 0.1247]]}}, "notes_on_the_results": {"notes": ["Relaxed Cu₂GeS₃: space group Cc, 12 atoms in the primitive cell, 17.96 Å³ per atom, 4.56 g/cm³", "Neighbours: Cu1 has 4 S (2 at 2.27, 1 at 2.28 and 1 at 2.32 Å) [CuS₄ tetrahedron, angles 106 to 113°]. Cu2 has 4 S (2 at 2.27, 1 at 2.28 and 1 at 2.31 Å) [CuS₄ tetrahedron]. Ge has 4 S (2 at 2.18, 1 at 2.29 and 1 at 2.31 Å) [GeS₄ tetrahedron, angles 105 to 115°]. S1 has 2 Ge at 2.29 and 2.31 Å and 2 Cu at 2.31 and 2.32 Å. S2 has 1 Ge at 2.18 Å and 3 Cu (2 at 2.27 and 1 at 2.28 Å). S3 has 1 Ge at 2.18 Å and 3 Cu (2 at 2.27 and 1 at 2.28 Å). The shortest Cu–Ge distance is 3.56 Å, Cu–Cu 3.63 Å and Ge–Ge 3.73 Å.", "Formation energy: −0.460 eV per atom, from fcc Cu (space group Fm-3m), Ge (space group Fd-3m) and orthorhombic S₈ (space group Fddd).", "Magnetism: no moments. No lower state with moments came from a search in r²SCAN, or from a start with high spins in HSEsol.", "r²SCAN had relaxed the crystal to 18.28 Å³ per atom.", "Band gap (HSEsol): 1.39 eV, direct, at Γ. On this structure r²SCAN's gap is 0.65 eV, and direct."]}, "run_times": {"this_calculation": ["r²SCAN single point, 5 runs (12 atoms): from 10 s (36 k-points, spin-polarised) to 53 s (192 k-points) on 4 vCPUs, summing to 2.5 min.", "r²SCAN relaxation (12 atoms, 100 k-points, 4 steps): 6 s on 16 vCPUs (AMD EPYC).", "HSEsol single point, 4 runs (12 atoms, 36 k-points): from 44 s to 2.9 min (spin-polarised) on 16 vCPUs, summing to 6.7 min.", "PBEsol+U single point (12 atoms, 18 k-points, spin-polarised): 16 s on 4 vCPUs (AMD EPYC).", "HSEsol relaxation (12 atoms, 36 k-points, 6 steps): 7.5 min on 16 vCPUs (Intel Xeon).", "r²SCAN single point with band energies (12 atoms, 5×5×5 k-mesh, bands at 193 k-points): 50 s on 16 vCPUs (AMD EPYC).", "r²SCAN single point with band energies (12 atoms, 5×5×5 k-mesh, bands at 20 k-points): 18 s on 4 vCPUs (AMD EPYC).", "HSEsol single point with band energies (12 atoms, 80 k-points, bands at 3 k-points): 3.2 min on 16 vCPUs (AMD EPYC).", "Together these used 5.1 vCPU-hours."]}}